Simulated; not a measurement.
{"formula": "BaSrTi2O6", "space_group": "I4mm", "property": "second-order optical susceptibility", "method": {"name": "r²SCAN perturbation theory to third order, for the electrons at low frequency with the ions held", "program": "The DFT code, with our own scripts for the figures over directions", "known_error": "In our tests on 17 crystals with gaps over 1.5 eV in r²SCAN, a main entry was typically 15% from the one measured with infrared light and at worst 3 times it, in NaNO₂, and small entries were far rougher."}, "notes": ["The response has local fields but no excitons, and keeps r²SCAN's own gap, which is about 2.3 eV on its k-mesh, though a mesh can miss the band edges.", "d is half of χ⁽²⁾, in Voigt's notation with x, y and z along a, b and c. Symmetry, and Kleinman's at low frequency, gives the entries that aren't listed, and all change sign in the inverted crystal.", "A powder's d is Kurtz and Perry's root mean square over orientations, which ignores phase matching. The largest d is a size, without its sign.", "The remaining notes are on the crystal's structure and ground state.", "The gap in r²SCAN is typically 20 to 30% too narrow, by our tests."], "caution": "Some of these results are doubtful; see the notes after them.", "structure": {"cell": {"a": 5.574, "c": 8.021}, "sites": [["Ba", "2a", 0, 0, 0], ["Sr", "2a", 0, 0, 0.4944], ["Ti", "4b", 0, 0.5, 0.2428], ["O", "4b", 0, 0.5, 0.0125], ["O", "8c", 0.2489, 0.2489, 0.2593]], "relaxed_in": "r²SCAN", "starting_structure": "an ordered model of a disordered alloy, made by putting other elements into a structure from the Materials Project or the Crystallography Open Database and relaxing it with the learned potential PET-OMat"}, "values": {"powder_d_pm_per_V": 11.2, "largest_d_with_pump_and_harmonic_polarised_alike_pm_per_V": 13.8, "light_polarised_for_that_d": "at θ = 35° from z, at any φ", "d_pm_per_V": {"d33": 12.4, "d31": 8.61}, "refractive_indices_for_light_polarised": {"across c": 2.378, "along c": 2.276}, "miller_ratio_pm_per_V": 0.123}, "measured": ["Measured on Ba0.5Sr0.5TiO3 (alloy, Pm-3m): refractive index 2.37 (film, at 600 nm, 298 K).", "Measured on Ba0.5Sr0.5TiO3 (alloy, cubic perovskite, Pm-3m): refractive index 2.19 (at 850 nm, 298 K, average over 800-900 nm, polycrystalline PLD film on quartz, transmittance).", "Measured on Ba0.5Sr0.5TiO3 (alloy, Pm-3m): refractive index 2.45 (film, at 470 nm, 298 K).", "Measured on Ba0.5Sr0.5TiO3 (alloy, perovskite, Pm-3m): refractive index 2.19 (film, at 850 nm, average over 800-900 nm, Swanepoel envelope)."], "ground_state": {"method": "r²SCAN", "program": "dft", "energy_above_hull_meV_per_atom": 10, "magnetic_order": "none"}, "notes_on_the_results": {"notes": ["Miller's ratio is the powder's d over the cube of the mean linear susceptibility. The run bounds its own numerical error at 0.01 pm/V in an entry of d.", "A vibration at Γ is imaginary, at 93i cm⁻¹, so in r²SCAN the crystal would distort, unless zero-point motion or heat holds it. The values are for the structure as it stands."]}, "run_times": {"this_property": ["r²SCAN DFPT Raman tensors and χ⁽²⁾ with their ground state (10 atoms, 4×4×4 k-mesh, 5×5×5 k-mesh for the density and further k-points of its own for the field's response): 39 s on 16 vCPUs (AMD EPYC)."]}}